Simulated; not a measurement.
{"series": "The resistance of the Σ59 (3 3 10)[1-10] symmetric tilt boundary in cubic conductors", "what_changes": "the conductor, and with it any crystal structure and the boundary's lowest form, such as which element lies on its plane", "about": "These values are gathered from the members' own records, and the series may have further members that aren't given here. A pair of members is compared in the methods that have both. The methods disagree on it if two put it in opposite orders, each by more than any stated margin, and it's otherwise too close to tell if one is within that margin. Signs are counted likewise. A percentage is null where the mean size is within the margin. Agreement between methods doesn't show that they're right.", "quantities": [{"quantity": "the specific resistance at 300 K, in fΩ m²", "methods_and_checks": [{"for": ["Mo (bcc)", "Nb (bcc)"], "about": "Landauer transmission from plane-wave DFT, in r²SCAN, PBEsol and LAK (the meta-GGA of Lebeda, Aschebrock and Kümmel), across one flat, ordered boundary that r²SCAN relaxed from potentials' proposals. The resistance leaves out the perfect crystals' ballistic one. This method missed its lab check. As a share of what measured polycrystals show for each boundary crossed, which is itself uncertain by up to twofold, the median resistance of clean coincidence boundaries was about 90% in Al, 20% in Cu and 20% in Ni. Against less certain measurements it was about 50% in Au and 80% in Mo. Aluminium's coherent twin resisted 9 times as much as in its one measurement, in each of two programs. Earlier studies by this method missed too, as real boundaries in bulk metals resisted more than the calculated ones."}, {"for": ["Ta (bcc)", "W (bcc)"], "about": "Landauer transmission from plane-wave DFT, in r²SCAN, PBEsol, LAK (the meta-GGA of Lebeda, Aschebrock and Kümmel) and PBEsol+SOC (with spin–orbit coupling), across one flat, ordered boundary that r²SCAN relaxed from potentials' proposals. The resistance leaves out the perfect crystals' ballistic one. This method missed its lab check. As a share of what measured polycrystals show for each boundary crossed, which is itself uncertain by up to twofold, the median resistance of clean coincidence boundaries was about 90% in Al, 20% in Cu and 20% in Ni. Against less certain measurements it was about 50% in Au and 80% in Mo. Aluminium's coherent twin resisted 9 times as much as in its one measurement, in each of two programs. Earlier studies by this method missed too, as real boundaries in bulk metals resisted more than the calculated ones."}], "members": [{"member": "Mo (bcc)", "note": "In the transmission's longer slab r²SCAN leaves a force of 0.13 eV/Å on a relaxed atom.", "r²SCAN": 0.934, "PBEsol": 0.89, "LAK": 0.99}, {"member": "Nb (bcc)", "r²SCAN": 0.761, "PBEsol": 0.734, "LAK": 0.79}, {"member": "Ta (bcc)", "note": "Its disturbed atoms lie in separate layers, or spread over more than 9 Å, so it may include a fault beside the named boundary, and its values are those of the whole. The bicrystal in which it was searched was distorted even in its grains' middles, so thicker grains may have another form.", "r²SCAN": 1.0, "PBEsol": 0.938, "LAK": 1.1, "PBEsol+SOC": 0.952}, {"member": "W (bcc)", "r²SCAN": 1.49, "PBEsol": 1.39, "LAK": 1.64, "PBEsol+SOC": 1.68}], "agreement": {"margin": 0.02, "all methods": {"on_each_member's_sign": {"agree": 4, "disagree": 0}, "on_each_pair's_order": {"agree": 6, "disagree": 0}}, "PBEsol against r²SCAN": {"on_each_member's_sign": {"agree": 4, "disagree": 0}, "on_each_pair's_order": {"agree": 6, "disagree": 0}, "mean_difference": -0.0583, "mean_absolute_difference_as_percent_of_the_mean_size": 5.6, "mean_absolute_difference_in_changes_between_members_as_percent_of_their_mean_size": 10.5}, "LAK against r²SCAN": {"on_each_member's_sign": {"agree": 4, "disagree": 0}, "on_each_pair's_order": {"agree": 6, "disagree": 0}, "mean_difference": 0.0837, "mean_absolute_difference_as_percent_of_the_mean_size": 8.0, "mean_absolute_difference_in_changes_between_members_as_percent_of_their_mean_size": 18.1}, "PBEsol+SOC against r²SCAN": {"on_each_member's_sign": {"agree": 2, "disagree": 0}, "on_each_pair's_order": {"agree": 1, "disagree": 0}, "mean_difference": 0.071, "mean_absolute_difference_as_percent_of_the_mean_size": 9.6, "mean_absolute_difference_in_changes_between_members_as_percent_of_their_mean_size": 48.6}}}]}